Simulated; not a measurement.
{"formula": "NiAu3Zn", "space_group": "Cmcm", "property": "plasma frequency and Fermi velocity", "method": {"name": "r²SCAN", "program": "The DFT code and BoltzTraP2 26.3.1", "known_error": "In our tests on 28 metals, its plasma frequencies missed the measured ones by 13% in the median and were mostly too high, most of all in the magnets Fe and FeSn, at 1.7 and 2.6 times the measured."}, "notes": ["BoltzTraP2 interpolated the bands from 12046 irreducible k-points. The sums over the Fermi surface are at 300 K, without spin–orbit coupling. The plasma frequency is Drude's, unscreened. All electrons are taken to have one mean free path λ, which isn't calculated. Correlations that make electrons heavier are left out."], "structure": {"cell": {"a": 4.119, "b": 17.988, "c": 4.116}, "sites": [["Ni", "4c", 0, 0.1541, 0.25], ["Au", "4c", 0, 0.5598, 0.25], ["Au", "4c", 0, 0.7504, 0.25], ["Au", "4c", 0, 0.9416, 0.25], ["Zn", "4c", 0, 0.3463, 0.25]], "relaxed_in": "r²SCAN", "starting_structure": "a calculated one from the Alexandria database"}, "values": {"plasma_frequency_eV": 6.48, "rms_fermi_velocity_1e5_m_per_s": 7.47, "resistivity_times_mean_free_path_1e-16_ohm_m2": 9.35, "lowest_plasma_frequency_eV": 5.83, "highest_plasma_frequency_eV": 6.86, "resistivity_times_mean_free_path_along_best_axis_1e-16_ohm_m2": 8.77, "resistivity_times_mean_free_path_along_worst_axis_1e-16_ohm_m2": 10.4}, "ground_state": {"method": "r²SCAN", "program": "dft", "energy_above_hull_meV_per_atom": 39, "magnetic_order": "none"}, "notes_on_the_results": {"notes": ["The plasma frequency is 6.86 eV along a, 6.70 along c and 5.83 along b, with a root mean square of 6.48. On their own k-mesh, these sums have 0.44 states per eV and atom at the Fermi level.", "The resistivity times λ is 8.77 × 10⁻¹⁶ Ω m² along c, 9.02 along a and 10.4 along b, with a harmonic mean of 9.35."]}, "run_times": {"this_property": ["r²SCAN single point with band energies, 25 runs (10 atoms, 320 k-points): from 11 s (bands at 102 k-points) to 41 s (bands at 238 k-points) on 16 vCPUs, summing to 11 min.", "BoltzTraP2, band interpolation and Boltzmann transport, 4 runs (10 atoms, 8 bands): from 11 s (102 irreducible k-points) to 28 s (1,640 irreducible k-points) on 4 vCPUs (AMD EPYC), summing to 73 s.", "BoltzTraP2, band interpolation and Boltzmann transport, 2 runs (10 atoms, 8 bands): 1.7 min (4,416 irreducible k-points) and 8.2 min (12,046 irreducible k-points) on 32 vCPUs.", "Together these used 8.2 vCPU-hours."]}}